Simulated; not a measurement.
{"formula": "SrIn2O4", "space_group": "Pnma", "property": "shifts of the vibrations at Γ with pressure", "method": {"name": "harmonic modes at Γ, from force constants by perturbation theory in r²SCAN, in cells with 2% less and more volume, with the shape and atoms relaxed", "program": "The DFT code, with our own scripts for the modes and their slopes", "known_error": "In our tests on 14 insulators without moments, half of 62 measured slopes, all under 10 cm⁻¹ per GPa, were met within 0.4, and nine in ten within 1.1."}, "notes": ["A Grüneisen parameter is −d ln ν/d ln V, and a slope is that times the frequency over the bulk modulus, both at zero pressure and 0 K.", "In our tests, two codes' Grüneisen parameters differed by up to 0.15 for lines above 170 cm⁻¹, and mostly by up to 0.4 for those from 90 to 150, and none under 90 was compared. For a line near 90 cm⁻¹ that pressure softens fast, they were −5.9 and −4.4.", "Polar modes are taken at their transverse frequencies.", "The remaining notes are on the crystal's structure and ground state.", "The gap in r²SCAN is typically 20 to 30% too narrow, by our tests."], "structure": {"cell": {"a": 9.85, "b": 3.276, "c": 11.531}, "sites": [["Sr", "4c", 0.2442, 0.25, 0.1526], ["In", "4c", 0.0695, 0.25, 0.3887], ["In", "4c", 0.0812, 0.25, 0.8939], ["O", "4c", 0.0805, 0.25, 0.5745], ["O", "4c", 0.2933, 0.25, 0.8334], ["O", "4c", 0.3792, 0.25, 0.5211], ["O", "4c", 0.4773, 0.25, 0.2828]], "relaxed_in": "r²SCAN", "starting_structure": "a measured one from the Crystallography Open Database"}, "values": {"highest_mode_slope_cm-1_per_GPa": 5.4, "highest_mode_gruneisen_parameter": 1.31, "least_gruneisen_parameter_of_modes_from_50_cm-1": 0.1, "modes": [{"frequency_cm-1": 71, "symmetry": "Au", "allowed_in": "neither Raman nor infrared", "gruneisen_parameter": 2.4, "slope_cm-1_per_GPa": 1.2, "kinetic_energy_and_motion": "In 68%, Sr 22%"}, {"frequency_cm-1": 81, "symmetry": "Ag", "allowed_in": "Raman", "gruneisen_parameter": 0.1, "slope_cm-1_per_GPa": 0.0, "kinetic_energy_and_motion": "In 69%, Sr 20%"}, {"frequency_cm-1": 82, "symmetry": "B1u", "allowed_in": "infrared", "gruneisen_parameter": 1.7, "slope_cm-1_per_GPa": 1.0, "kinetic_energy_and_motion": "In 58%, Sr 31%"}, {"frequency_cm-1": 84, "symmetry": "Au", "allowed_in": "neither Raman nor infrared", "gruneisen_parameter": 1.2, "slope_cm-1_per_GPa": 0.7, "kinetic_energy_and_motion": "In 77%"}, {"frequency_cm-1": 87, "symmetry": "B3u", "allowed_in": "infrared", "gruneisen_parameter": 1.1, "slope_cm-1_per_GPa": 0.7, "kinetic_energy_and_motion": "In 68%, O 16%, Sr 16%"}, {"frequency_cm-1": 90, "symmetry": "B1g", "allowed_in": "Raman", "gruneisen_parameter": 1.6, "slope_cm-1_per_GPa": 1.0, "kinetic_energy_and_motion": "In 55%, Sr 36%"}, {"frequency_cm-1": 95, "symmetry": "B2u", "allowed_in": "infrared", "gruneisen_parameter": 2.0, "slope_cm-1_per_GPa": 1.3, "kinetic_energy_and_motion": "In 79%"}, {"frequency_cm-1": 99, "symmetry": "B3g", "allowed_in": "Raman", "gruneisen_parameter": 2.3, "slope_cm-1_per_GPa": 1.5, "kinetic_energy_and_motion": "Sr 86%"}, {"frequency_cm-1": 104, "symmetry": "B3u", "allowed_in": "infrared", "gruneisen_parameter": 1.0, "slope_cm-1_per_GPa": 0.7, "kinetic_energy_and_motion": "In 60%, Sr 28%"}, {"frequency_cm-1": 104, "symmetry": "B1g", "allowed_in": "Raman", "gruneisen_parameter": 2.7, "slope_cm-1_per_GPa": 1.9, "kinetic_energy_and_motion": "Sr 56%, In 41%"}, {"frequency_cm-1": 106, "symmetry": "B3g", "allowed_in": "Raman", "gruneisen_parameter": 1.1, "slope_cm-1_per_GPa": 0.8, "kinetic_energy_and_motion": "In 88%"}, {"frequency_cm-1": 106, "symmetry": "Au", "allowed_in": "neither Raman nor infrared", "gruneisen_parameter": 2.2, "slope_cm-1_per_GPa": 1.6, "kinetic_energy_and_motion": "Sr 65%, In 32%"}, {"frequency_cm-1": 112, "symmetry": "B2g", "allowed_in": "Raman", "gruneisen_parameter": 1.0, "slope_cm-1_per_GPa": 0.8, "kinetic_energy_and_motion": "In 59%, Sr 37%"}, {"frequency_cm-1": 115, "symmetry": "B2u", "allowed_in": "infrared", "gruneisen_parameter": 2.1, "slope_cm-1_per_GPa": 1.7, "kinetic_energy_and_motion": "Sr 59%, In 38%"}, {"frequency_cm-1": 118, "symmetry": "Ag", "allowed_in": "Raman", "gruneisen_parameter": 1.6, "slope_cm-1_per_GPa": 1.3, "kinetic_energy_and_motion": "Sr 73%, In 23%"}, {"frequency_cm-1": 119, "symmetry": "B3g", "allowed_in": "Raman", "gruneisen_parameter": 1.2, "slope_cm-1_per_GPa": 1.0, "kinetic_energy_and_motion": "In 87%"}, {"frequency_cm-1": 121, "symmetry": "B1u", "allowed_in": "infrared", "gruneisen_parameter": 1.2, "slope_cm-1_per_GPa": 1.0, "kinetic_energy_and_motion": "In 76%, Sr 15%"}, {"frequency_cm-1": 124, "symmetry": "B1g", "allowed_in": "Raman", "gruneisen_parameter": 0.8, "slope_cm-1_per_GPa": 0.7, "kinetic_energy_and_motion": "In 88%"}, {"frequency_cm-1": 128, "symmetry": "B2g", "allowed_in": "Raman", "gruneisen_parameter": 1.2, "slope_cm-1_per_GPa": 1.1, "kinetic_energy_and_motion": "In 62%, Sr 33%"}, {"frequency_cm-1": 142, "symmetry": "Ag", "allowed_in": "Raman", "gruneisen_parameter": 1.5, "slope_cm-1_per_GPa": 1.5, "kinetic_energy_and_motion": "Sr 51%, In 45%"}, {"frequency_cm-1": 154, "symmetry": "B3u", "allowed_in": "infrared", "gruneisen_parameter": 1.9, "slope_cm-1_per_GPa": 2.1, "kinetic_energy_and_motion": "In 61%, Sr 26%"}, {"frequency_cm-1": 157, "symmetry": "B1u", "allowed_in": "infrared", "gruneisen_parameter": 1.5, "slope_cm-1_per_GPa": 1.6, "kinetic_energy_and_motion": "In 81%"}, {"frequency_cm-1": 160, "symmetry": "B2g", "allowed_in": "Raman", "gruneisen_parameter": 1.6, "slope_cm-1_per_GPa": 1.8, "kinetic_energy_and_motion": "Sr 46%, In 34%, O 20%"}, {"frequency_cm-1": 177, "symmetry": "B1u", "allowed_in": "infrared", "gruneisen_parameter": 2.22, "slope_cm-1_per_GPa": 2.7, "kinetic_energy_and_motion": "Sr 73%, In 22%"}, {"frequency_cm-1": 181, "symmetry": "B3u", "allowed_in": "infrared", "gruneisen_parameter": 2.42, "slope_cm-1_per_GPa": 3.0, "kinetic_energy_and_motion": "Sr 58%, In 26%, O 15%"}, {"frequency_cm-1": 188, "symmetry": "Ag", "allowed_in": "Raman", "gruneisen_parameter": 1.37, "slope_cm-1_per_GPa": 1.8, "kinetic_energy_and_motion": "In 89%"}, {"frequency_cm-1": 192, "symmetry": "B2g", "allowed_in": "Raman", "gruneisen_parameter": 1.55, "slope_cm-1_per_GPa": 2.0, "kinetic_energy_and_motion": "Sr 59%, In 35%"}, {"frequency_cm-1": 203, "symmetry": "Ag", "allowed_in": "Raman", "gruneisen_parameter": 1.91, "slope_cm-1_per_GPa": 2.7, "kinetic_energy_and_motion": "In 50%, O 31%, Sr 19%"}, {"frequency_cm-1": 204, "symmetry": "B2g", "allowed_in": "Raman", "gruneisen_parameter": 1.61, "slope_cm-1_per_GPa": 2.2, "kinetic_energy_and_motion": "In 73%, O 23%"}, {"frequency_cm-1": 211, "symmetry": "B3u", "allowed_in": "infrared", "gruneisen_parameter": 1.65, "slope_cm-1_per_GPa": 2.4, "kinetic_energy_and_motion": "In 50%, Sr 40%"}, {"frequency_cm-1": 215, "symmetry": "B1u", "allowed_in": "infrared", "gruneisen_parameter": 1.88, "slope_cm-1_per_GPa": 2.8, "kinetic_energy_and_motion": "Sr 51%, In 38%"}, {"frequency_cm-1": 221, "symmetry": "B2g", "allowed_in": "Raman", "gruneisen_parameter": 1.32, "slope_cm-1_per_GPa": 2.0, "kinetic_energy_and_motion": "O 54%, In 33%"}, {"frequency_cm-1": 229, "symmetry": "Ag", "allowed_in": "Raman", "gruneisen_parameter": 1.88, "slope_cm-1_per_GPa": 3.0, "kinetic_energy_and_motion": "In 45%, O 34%, Sr 21%"}, {"frequency_cm-1": 235, "symmetry": "B2g", "allowed_in": "Raman", "gruneisen_parameter": 1.15, "slope_cm-1_per_GPa": 1.9, "kinetic_energy_and_motion": "In 77%, O 22%"}, {"frequency_cm-1": 240, "symmetry": "B3u", "allowed_in": "infrared", "gruneisen_parameter": 1.47, "slope_cm-1_per_GPa": 2.4, "kinetic_energy_and_motion": "O 75%, In 19%"}, {"frequency_cm-1": 249, "symmetry": "B1u", "allowed_in": "infrared", "gruneisen_parameter": 1.77, "slope_cm-1_per_GPa": 3.0, "kinetic_energy_and_motion": "O 97%"}, {"frequency_cm-1": 259, "symmetry": "Ag", "allowed_in": "Raman", "gruneisen_parameter": 0.91, "slope_cm-1_per_GPa": 1.6, "kinetic_energy_and_motion": "O 55%, In 35%"}, {"frequency_cm-1": 298, "symmetry": "Au", "allowed_in": "neither Raman nor infrared", "gruneisen_parameter": 2.18, "slope_cm-1_per_GPa": 4.5, "kinetic_energy_and_motion": "O 95%; stretches In–O"}, {"frequency_cm-1": 298, "symmetry": "B2u", "allowed_in": "infrared", "gruneisen_parameter": 2.15, "slope_cm-1_per_GPa": 4.4, "kinetic_energy_and_motion": "O 97%; stretches In–O"}, {"frequency_cm-1": 302, "symmetry": "B3u", "allowed_in": "infrared", "gruneisen_parameter": 1.8, "slope_cm-1_per_GPa": 3.7, "kinetic_energy_and_motion": "O 87%"}, {"frequency_cm-1": 310, "symmetry": "B1u", "allowed_in": "infrared", "gruneisen_parameter": 1.69, "slope_cm-1_per_GPa": 3.6, "kinetic_energy_and_motion": "O 79%, In 20%"}, {"frequency_cm-1": 313, "symmetry": "Ag", "allowed_in": "Raman", "gruneisen_parameter": 1.39, "slope_cm-1_per_GPa": 3.0, "kinetic_energy_and_motion": "O 69%, In 29%"}, {"frequency_cm-1": 315, "symmetry": "Au", "allowed_in": "neither Raman nor infrared", "gruneisen_parameter": 2.2, "slope_cm-1_per_GPa": 4.8, "kinetic_energy_and_motion": "O 93%; stretches In–O"}, {"frequency_cm-1": 317, "symmetry": "B2u", "allowed_in": "infrared", "gruneisen_parameter": 2.28, "slope_cm-1_per_GPa": 4.9, "kinetic_energy_and_motion": "O 87%; stretches In–O"}, {"frequency_cm-1": 322, "symmetry": "B1g", "allowed_in": "Raman", "gruneisen_parameter": 2.36, "slope_cm-1_per_GPa": 5.2, "kinetic_energy_and_motion": "O 95%; stretches In–O"}, {"frequency_cm-1": 322, "symmetry": "B3g", "allowed_in": "Raman", "gruneisen_parameter": 2.36, "slope_cm-1_per_GPa": 5.2, "kinetic_energy_and_motion": "O 95%; stretches In–O"}, {"frequency_cm-1": 330, "symmetry": "B2u", "allowed_in": "infrared", "gruneisen_parameter": 2.25, "slope_cm-1_per_GPa": 5.1, "kinetic_energy_and_motion": "O 96%; stretches In–O"}, {"frequency_cm-1": 332, "symmetry": "B3u", "allowed_in": "infrared", "gruneisen_parameter": 1.47, "slope_cm-1_per_GPa": 3.4, "kinetic_energy_and_motion": "O 88%; stretches In–O"}, {"frequency_cm-1": 333, "symmetry": "B1u", "allowed_in": "infrared", "gruneisen_parameter": 1.37, "slope_cm-1_per_GPa": 3.1, "kinetic_energy_and_motion": "O 86%; stretches In–O"}, {"frequency_cm-1": 338, "symmetry": "Au", "allowed_in": "neither Raman nor infrared", "gruneisen_parameter": 2.32, "slope_cm-1_per_GPa": 5.4, "kinetic_energy_and_motion": "O 94%; stretches In–O"}, {"frequency_cm-1": 346, "symmetry": "B2g", "allowed_in": "Raman", "gruneisen_parameter": 1.81, "slope_cm-1_per_GPa": 4.3, "kinetic_energy_and_motion": "O 95%; stretches In–O"}, {"frequency_cm-1": 347, "symmetry": "B3g", "allowed_in": "Raman", "gruneisen_parameter": 1.59, "slope_cm-1_per_GPa": 3.8, "kinetic_energy_and_motion": "O 99%; stretches In–O"}, {"frequency_cm-1": 353, "symmetry": "B1g", "allowed_in": "Raman", "gruneisen_parameter": 1.62, "slope_cm-1_per_GPa": 3.9, "kinetic_energy_and_motion": "O 98%; stretches In–O"}, {"frequency_cm-1": 354, "symmetry": "Ag", "allowed_in": "Raman", "gruneisen_parameter": 1.58, "slope_cm-1_per_GPa": 3.8, "kinetic_energy_and_motion": "O 98%; stretches In–O"}, {"frequency_cm-1": 375, "symmetry": "B1g", "allowed_in": "Raman", "gruneisen_parameter": 1.54, "slope_cm-1_per_GPa": 4.0, "kinetic_energy_and_motion": "O 96%; stretches In–O"}, {"frequency_cm-1": 376, "symmetry": "B2g", "allowed_in": "Raman", "gruneisen_parameter": 1.7, "slope_cm-1_per_GPa": 4.4, "kinetic_energy_and_motion": "O 96%; stretches In–O"}, {"frequency_cm-1": 384, "symmetry": "Ag", "allowed_in": "Raman", "gruneisen_parameter": 1.51, "slope_cm-1_per_GPa": 4.0, "kinetic_energy_and_motion": "O 95%; stretches In–O"}, {"frequency_cm-1": 385, "symmetry": "B3g", "allowed_in": "Raman", "gruneisen_parameter": 1.6, "slope_cm-1_per_GPa": 4.2, "kinetic_energy_and_motion": "O 96%; stretches In–O"}, {"frequency_cm-1": 397, "symmetry": "B3u", "allowed_in": "infrared", "gruneisen_parameter": 1.69, "slope_cm-1_per_GPa": 4.6, "kinetic_energy_and_motion": "O 89%; stretches In–O"}, {"frequency_cm-1": 404, "symmetry": "B1u", "allowed_in": "infrared", "gruneisen_parameter": 1.61, "slope_cm-1_per_GPa": 4.5, "kinetic_energy_and_motion": "O 93%; stretches In–O"}, {"frequency_cm-1": 410, "symmetry": "Au", "allowed_in": "neither Raman nor infrared", "gruneisen_parameter": 1.51, "slope_cm-1_per_GPa": 4.3, "kinetic_energy_and_motion": "O 93%; stretches In–O"}, {"frequency_cm-1": 413, "symmetry": "B2g", "allowed_in": "Raman", "gruneisen_parameter": 0.89, "slope_cm-1_per_GPa": 2.5, "kinetic_energy_and_motion": "O 94%"}, {"frequency_cm-1": 414, "symmetry": "B2u", "allowed_in": "infrared", "gruneisen_parameter": 1.54, "slope_cm-1_per_GPa": 4.4, "kinetic_energy_and_motion": "O 93%; stretches In–O"}, {"frequency_cm-1": 423, "symmetry": "B3g", "allowed_in": "Raman", "gruneisen_parameter": 1.47, "slope_cm-1_per_GPa": 4.3, "kinetic_energy_and_motion": "O 93%; stretches In–O"}, {"frequency_cm-1": 426, "symmetry": "B1g", "allowed_in": "Raman", "gruneisen_parameter": 1.49, "slope_cm-1_per_GPa": 4.4, "kinetic_energy_and_motion": "O 94%; stretches In–O"}, {"frequency_cm-1": 428, "symmetry": "Ag", "allowed_in": "Raman", "gruneisen_parameter": 1.84, "slope_cm-1_per_GPa": 5.4, "kinetic_energy_and_motion": "O 96%; stretches In–O"}, {"frequency_cm-1": 433, "symmetry": "B1u", "allowed_in": "infrared", "gruneisen_parameter": 1.64, "slope_cm-1_per_GPa": 4.9, "kinetic_energy_and_motion": "O 94%; stretches In–O"}, {"frequency_cm-1": 437, "symmetry": "B3u", "allowed_in": "infrared", "gruneisen_parameter": 1.8, "slope_cm-1_per_GPa": 5.4, "kinetic_energy_and_motion": "O 98%; stretches In–O"}, {"frequency_cm-1": 470, "symmetry": "B2g", "allowed_in": "Raman", "gruneisen_parameter": 1.13, "slope_cm-1_per_GPa": 3.6, "kinetic_energy_and_motion": "O 96%; stretches In–O"}, {"frequency_cm-1": 476, "symmetry": "Ag", "allowed_in": "Raman", "gruneisen_parameter": 1.08, "slope_cm-1_per_GPa": 3.5, "kinetic_energy_and_motion": "O 99%; stretches In–O"}, {"frequency_cm-1": 482, "symmetry": "B3u", "allowed_in": "infrared", "gruneisen_parameter": 1.09, "slope_cm-1_per_GPa": 3.6, "kinetic_energy_and_motion": "O 93%; stretches In–O"}, {"frequency_cm-1": 497, "symmetry": "B1u", "allowed_in": "infrared", "gruneisen_parameter": 1.12, "slope_cm-1_per_GPa": 3.8, "kinetic_energy_and_motion": "O 91%"}, {"frequency_cm-1": 527, "symmetry": "B2g", "allowed_in": "Raman", "gruneisen_parameter": 1.22, "slope_cm-1_per_GPa": 4.4, "kinetic_energy_and_motion": "O 96%; stretches In–O"}, {"frequency_cm-1": 529, "symmetry": "Ag", "allowed_in": "Raman", "gruneisen_parameter": 1.18, "slope_cm-1_per_GPa": 4.3, "kinetic_energy_and_motion": "O 99%; stretches In–O"}, {"frequency_cm-1": 537, "symmetry": "B1u", "allowed_in": "infrared", "gruneisen_parameter": 1.29, "slope_cm-1_per_GPa": 4.8, "kinetic_energy_and_motion": "O 96%; stretches In–O"}, {"frequency_cm-1": 549, "symmetry": "B2g", "allowed_in": "Raman", "gruneisen_parameter": 1.37, "slope_cm-1_per_GPa": 5.2, "kinetic_energy_and_motion": "O 95%; stretches In–O"}, {"frequency_cm-1": 552, "symmetry": "B3u", "allowed_in": "infrared", "gruneisen_parameter": 1.09, "slope_cm-1_per_GPa": 4.1, "kinetic_energy_and_motion": "O 89%; stretches In–O"}, {"frequency_cm-1": 582, "symmetry": "B3u", "allowed_in": "infrared", "gruneisen_parameter": 1.35, "slope_cm-1_per_GPa": 5.4, "kinetic_energy_and_motion": "O 99%; stretches In–O"}, {"frequency_cm-1": 583, "symmetry": "B1u", "allowed_in": "infrared", "gruneisen_parameter": 1.28, "slope_cm-1_per_GPa": 5.1, "kinetic_energy_and_motion": "O 97%; stretches In–O"}, {"frequency_cm-1": 597, "symmetry": "Ag", "allowed_in": "Raman", "gruneisen_parameter": 1.37, "slope_cm-1_per_GPa": 5.6, "kinetic_energy_and_motion": "O 96%; stretches In–O"}, {"frequency_cm-1": 604, "symmetry": "B2g", "allowed_in": "Raman", "gruneisen_parameter": 1.31, "slope_cm-1_per_GPa": 5.4, "kinetic_energy_and_motion": "O 95%; stretches In–O"}], "bulk_modulus_GPa": 146, "percent_change_of_axes_for_1_percent_of_volume": {"a": 0.41, "b": 0.28, "c": 0.31}}, "ground_state": {"method": "r²SCAN", "program": "dft", "energy_above_hull_meV_per_atom": 0, "magnetic_order": "none"}, "notes_on_the_results": {"notes": ["A separate calculation of its harmonic spectrum, by frozen waves, found no imaginary mode at its own wavevectors."]}, "run_times": {"this_property": ["r²SCAN relaxation in a fixed cell, 6 runs (28 atoms, 108 k-points): from 18 s (2 steps) to 32 s (4 steps) on 16 vCPUs (AMD EPYC), summing to 2.4 min.", "r²SCAN DFPT Γ-point phonons with their ground state, 3 runs (28 atoms, 48 k-points): 99 s to 2.8 min each on 16 vCPUs, summing to 6.2 min.", "Together these used 2.3 vCPU-hours."]}}